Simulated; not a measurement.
{"formula": "Pd2MnSn", "space_group": "Fm-3m", "property": "relaxed structure and ground state", "method": {"name": "BLYP", "program": "dft", "in_general": "The crystal is relaxed with density functional theory in a plane-wave PAW code, using BLYP, a GGA functional, with spin. DFT starts from a learned potential's guess (PET-MAD or PET-OMat) where that lies near the starting structure, and from the starting structure too where the guess goes far. A few collinear magnetic orders are tried wherever a moment survives, and the relaxation keeps the starting symmetry unless such an order lowers it. All this is at 0 K, for perfectly ordered crystals, without zero-point energy, spin–orbit coupling, a Hubbard U or long-range dispersion forces."}, "values": {"volume_Å3_per_atom": 17.58, "density_g_per_cm3": 9.13, "formation_energy_eV_per_atom": -0.262, "band_gap_eV": 0.0, "magnetic_order": "ferromagnetic", "net_spin_moment_μB_per_formula_unit": 4.18, "largest_atomic_spin_moment_μB": 3.99}, "structure": {"cell": {"a": 6.552}, "sites": [["Pd", "8c", 0.25, 0.25, 0.25], ["Mn", "4a", 0, 0, 0], ["Sn", "4b", 0.5, 0.5, 0.5]], "relaxed_in": "BLYP", "starting_structure": "a measured one from the Crystallography Open Database", "before_relaxation": {"space_group": "Fm-3m", "cell": {"a": 6.383}, "sites": [["Pd", "8c", 0.25, 0.25, 0.25], ["Mn", "4a", 0, 0, 0], ["Sn", "4b", 0.5, 0.5, 0.5]]}}, "measured": ["Measured at an unlisted temperature: a = 6.383 Å (Physica Status Solidi, Sectio A: Applied Research 3, 959, 1970; COD 1538726). The relaxed volume is 8.2% larger."], "notes_on_the_results": {"notes": ["Relaxed Pd₂MnSn: space group Fm-3m, 4 atoms in the primitive cell, 17.58 Å³ per atom, 9.13 g/cm³", "Neighbours: Pd has 4 Mn at 2.84 Å, 4 Sn at 2.84 Å and 6 Pd at 3.28 Å. Mn has 8 Pd at 2.84 Å and 6 Sn at 3.28 Å. Sn has 8 Pd at 2.84 Å and 6 Mn at 3.28 Å.", "Formation energy: −0.262 eV per atom, from fcc Pd (space group Fm-3m, ferromagnetic in BLYP, unlike the real metal), α-Mn (space group I-43m, taken as ferrimagnetic, unlike the real metal) and grey Sn (space group Fd-3m).", "Magnetism: ferromagnetic, with a net moment of 4.18 μB per formula unit (μ₀M = 0.693 T). The moments within atomic spheres, whose radii are about 0.4 of each atom's shortest bond and so grow with it, are Pd 0.09, Mn 3.99, Sn −0.03 μB.", "This is the lowest state found from five collinear starts. On the structure relaxed from parallel spins, rougher runs with fewer k-points give the states these energies in meV per Mn, by the share of Mn–Mn pairs that are opposed: parallel, 0; 2/3 at 4.63 Å and 1/3 at 6.55 Å, +20; 1/4 at 4.63 Å and half at 6.55 Å, +26; half at 4.63 Å and all at 6.55 Å, +27. With each relaxed and with the full k-points, the best other state of short period lies 32 meV per Mn higher. An order that turns over less often, as with two layers up and two down, or unevenly, as with one spin in four, lies closer to parallel spins, at +20 meV per Mn in the rougher runs, but isn't counted as the best other state. The list leaves out further states, from +57 up.", "Band gap (BLYP): none, so it is a metal. The density of states at the Fermi level, averaged over about 0.1 eV, is 0.49 per eV per atom. Its spin polarisation is 15%, in favour of the minority spin."]}, "run_times": {"this_calculation": ["BLYP single point, 7 runs (spin-polarised): from 4 s (4 atoms, 5×5×5 k-mesh) to 25 s (16 atoms, 128 k-points, light settings) on 4 vCPUs (AMD EPYC), summing to 86 s.", "BLYP single point (8 atoms, 1,372 k-points, spin-polarised): 11 s on 16 vCPUs (AMD EPYC).", "BLYP relaxation, 2 runs (4 atoms, spin-polarised): 8 s (8×8×8 k-mesh, 5 steps) and 18 s (14×14×14 k-mesh, 4 steps) on 4 vCPUs (AMD EPYC).", "BLYP relaxation (8 atoms, 256 k-points, spin-polarised, 4 steps): 5 s on 16 vCPUs (AMD EPYC).", "BLYP single point with band energies (4 atoms, 14×14×14 k-mesh, bands at 108 k-points, spin-polarised): 9 s on 4 vCPUs (AMD EPYC).", "Together these used 12 vCPU-minutes."]}}